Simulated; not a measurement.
{"formula": "MgVGe", "space_group": "P4/nmm", "property": "relaxed structure and formation energy", "method": {"name": "r²SCAN", "program": "dft", "known_error": "On magnetic metals in our tests, it missed measured formation enthalpies by 0.08 eV per atom and volumes by 2% on average. Its competing phases and elements may have used any of our builds. Put on one zero, their energies agreed within 0.13 meV per atom in nine of ten, but about one magnetic run in fifty ended in another state."}, "notes": ["A learned potential took the relaxation's first steps, and DFT finished it. No distortion of lower symmetry was looked for, except any that an order of spins or orbitals brings, so the crystal may be unstable against one.", "The hull is built from a list of measured and predicted phases of these elements, in the same method. Most of those were relaxed by a learned potential and then loosely by DFT, which in a few left the potential's cell as it was.", "In our tests the cohesive energies of 22 transition metals missed by 0.4 eV per atom on average, and a compound carries its elements' errors in proportion.", "The formation energy is relative to hcp Mg, bcc V and diamond Ge.", "Our list of phases has no other structure of this formula, so none was compared.", "r²SCAN can give a metal moments that are too large, or that the real one lacks, and can choose the wrong order."], "caution": "Some of these results are doubtful; see the notes after them.", "structure": {"origin_choice": 2, "cell": {"a": 3.884, "c": 6.761}, "sites": [["Mg", "2c", 0.25, 0.25, 0.3415], ["V", "2a", 0.75, 0.25, 0], ["Ge", "2c", 0.25, 0.25, 0.7495]], "relaxed_in": "r²SCAN", "before_relaxation": {"source": "a calculated one from the Alexandria database", "space_group": "P4/nmm", "origin_choice": 2, "cell": {"a": 3.848, "c": 6.834}, "sites": [["Mg", "2c", 0.25, 0.25, 0.3413], ["V", "2a", 0.75, 0.25, 0], ["Ge", "2c", 0.25, 0.25, 0.7472]]}}, "values": {"formation_energy_eV_per_atom": -0.318, "energy_above_hull_meV_per_atom": 62, "cohesive_energy_eV_per_atom": 3.74, "band_gap_eV": 0.0, "states_at_fermi_level_per_eV_per_atom": 0.1, "unenhanced_sommerfeld_coefficient_mJ_per_K2_per_mol_of_atoms": 0.24, "density_g_per_cm3": 4.82, "volume_Å3_per_atom": 17.0, "magnetic_order": "antiferromagnetic", "kind_of_order_is_decided_in_this_method": true, "net_moment_μB_per_formula_unit": 0.0, "dimensions_of_bonding": 3, "is_polar": false, "nearest_neighbours_Å": {"V–Ge": 2.58, "Mg–Ge": 2.76}, "neighbours": {"Mg": "5 Ge (1 at 2.76 and 4 at 2.81 Å), 4 V at 3.02 Å and 4 Mg at 3.48 Å", "V": "4 Ge at 2.58 Å, 4 V at 2.75 Å and 4 Mg at 3.02 Å", "Ge": "4 V at 2.58 Å and 5 Mg (1 at 2.76 and 4 at 2.81 Å)"}, "shortest_distances_of_other_pairs_Å": {"Ge–Ge": 3.88}, "lowest_mixture_of_other_formulas": [{"formula": "Mg2Ge", "space_group": "Fm-3m", "share_of_atoms": 0.5, "formation_energy_eV_per_atom": -0.351, "structure_is_from": "the Materials Project"}, {"formula": "V5Ge3", "space_group": "I4/mcm", "share_of_atoms": 0.333, "formation_energy_eV_per_atom": -0.422, "structure_is_from": "the Materials Project"}, {"formula": "V3Ge", "space_group": "Pm-3n", "share_of_atoms": 0.167, "formation_energy_eV_per_atom": -0.384, "structure_is_from": "the Materials Project"}], "energy_above_that_mixture_meV_per_atom": 62}, "notes_on_the_results": {"notes": ["The states at the Fermi level are averaged over about 0.1 eV. Its bands overlap so little that this average may be what gives it most of them, so they and the Sommerfeld coefficient are only rough.", "The relaxed crystal is itself among the listed phases, one built by analogy with a form of MgMnGe.", "It has no gap, as the valence and conduction bands overlap, by at least 0.16 eV."]}, "run_times": {"relaxation_and_ground_state": ["The learned potential PET-OMat, first guess at the structure, which DFT may not use (6 atoms): 9 s on 4 vCPUs (AMD EPYC).", "r²SCAN single point, 17 runs: from 5 s (6 atoms, 400 k-points, light settings) to 20 s (6 atoms, 810 k-points, spin-polarised) on 4 vCPUs (AMD EPYC), summing to 3.5 min.", "r²SCAN single point, 4 runs (spin-polarised): from 10 s (12 atoms, 216 k-points, light settings) to 16 s (12 atoms, 250 k-points, light settings) on 16 vCPUs (AMD EPYC), summing to 53 s.", "r²SCAN relaxation, 7 runs: from 7 s (6 atoms, 384 k-points, spin-polarised, 5 steps) to 15 s (12 atoms, 192 k-points, spin-polarised, 6 steps) on 16 vCPUs (AMD EPYC), summing to 68 s.", "r²SCAN single point with band energies, 4 runs (12 atoms, 480 k-points, spin-polarised): from 14 s (bands at 28 k-points) to 38 s (bands at 619 k-points) on 16 vCPUs (AMD EPYC), summing to 96 s.", "Together these used 72 vCPU-minutes."]}}